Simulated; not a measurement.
{"title": "On β-ZrF₄(100), one Zr atom takes 1 CH₃ in exchange for the surface's halide", "sort": "ligand exchange", "process": "A model of a step in thermal atomic layer etching. Materials and reagents are varied systematically, so this pair needn't be a known or workable etch.", "surface": "β-ZrF₄(100). The reacting atom is one of the top Zr atoms, chosen for its low coordination. It starts with 6 F as neighbours, of which 1 F is terminal.", "notation": "Each energy is that of its equation's right side less the left, so it's negative where energy is released. What isn't in square brackets is a gas.", "series": [{"series": "On fluorides and fluorinated surfaces, a metal atom takes 1 CH₃ in exchange for the surface's halide", "what_changes": "the surface", "here": "β-ZrF₄(100)"}, {"series": "On surfaces of ZrF₄, a metal atom takes 1 CH₃ in exchange for the surface's halide", "what_changes": "the face or the site", "here": "β-ZrF₄(100)"}, {"series": "On β-ZrF₄(100), one Zr atom takes 1 of an anionic ligand in exchange for the surface's halide", "what_changes": "the ligand", "here": "CH₃"}, {"series": "On β-ZrF₄(100), one Zr atom takes one CH₃ after another", "what_changes": "their number", "here": 1}], "method": {"slab": "The slab was cut from the crystal, at r²SCAN+rVV10's lattice, as a stoichiometric and nonpolar one whose ending the learned potential PET-MAD chose. Both its sides were relaxed in r²SCAN+rVV10 before its lowest atoms were held. For this record DFT relaxed all but the 54 held atoms of the slab's 160 (Zr₃₂F₁₂₈), in a periodic cell of 12.59 by 12.59 Å at 75° (1.54 nm²) that is 32.5 Å high.", "dft": "Plane-wave PAW DFT in our DFT code, with a cutoff of 570 eV (around which the plane waves fade out), the Γ point alone, Gaussian smearing of 0.02 eV and a dipole correction. Each gas is one molecule in a box, at the same cutoff. Structures were converged on r²SCAN+rVV10's own forces, to 0.03 eV/Å unless a doubt says otherwise, by our optimiser, in which a learned potential only chooses the next point. Each energy is then a single point with a search for lower electronic states, magnetic ones included. The values in HSE06-D3(BJ), rev-vdW-DF2, RPBE and ωB97M-V are such single points on r²SCAN+rVV10's structures, and not those methods' own minima or saddles. RPBE has no dispersion term, so can put a state that dispersion binds, as it does a large adsorbed molecule, far too high.", "search": "Each changed surface was searched with the potential PET-MAD-S 1.6, learned from r²SCAN without spin, with D3(BJ) added, in 144 to 480 relaxations from random starts, short hot dynamics, ligands placed anew and hops of anions. Only forms in which every ligand is whole and bonded to the reacting atom, and no other metal atom has moved by over 1.6 Å, were counted. Those counts include a deeper search, from new starts and with more moves of anions, for the surface without its Zr atom and 4 F. The vacancy was also searched without the limit on moves, which gained 0.1 eV at most. Molecules' shapes and spins were searched with the learned potential OrbMol-v2. DFT relaxed the lowest one or few of each, and its own lowest is given. A lower form may exist.", "crystal": "The bulk crystal is ZrF₄ in the space group C2/c, relaxed in r²SCAN+rVV10, with a 3×3×4 mesh of k-points."}, "known_errors": ["This sort missed our check against the temperatures at which chlorosilanes and TiCl₄ begin to etch fluoride powders, which tests only an order. Over 17 cases, the energy of an atom's whole removal from one flat face in r²SCAN+rVV10 put 28 of 38 like pairs (74%) in the measured order, where the mark was 75% and chance gives 50%. Those cases rest on seven slabs, and no other ligand or sort of surface was tested.", "A search with twice the effort and another seed led DFT to a form of one of the changed surfaces over 0.1 eV lower in 11 of 46 repeated cases (by up to 1.33 eV). Those repeats were made without any deeper search. On halides, slabs with 1.5 to 2.1 times the atoms changed 12 cases' energies by 0.076 eV on average (2.1% of their mean size), and by at most 0.22. VASP, on the same structures and where it found the same total moments, changed 26 cases' energies by 0.035 eV on average (1.3% of their mean size), and by at most 0.18. A finer k-mesh changed 24 cases' energies by 0.007 eV on average (0.2% of their mean size), and by at most 0.08.", "With two or more ligands on the atom, one search alone can miss a far lower form. ", "Molecules and crystals passed our check of the changes between like cases, against measured or tabulated enthalpies, which include the vibrations that these energies lack. r²SCAN+rVV10's mean errors, with their shares of the enthalpies' mean size, were 0.17 eV (5%) for 19 sublimations of halides, 0.10 eV (9%) for 13 gaseous dimers and adducts, 0.31 eV (33%) for 9 gas reactions that each exchange two to four F for Cl (half of it from InF₃ alone) and 0.33 eV (35%) for 4 reactions that form gaseous acetylacetonates. In the first two groups its values mostly lie above the enthalpies. On r²SCAN+rVV10's structures the four shares were 4, 8, 50 and 52% in HSE06-D3(BJ); 11, 10, 39 and 46% in rev-vdW-DF2; 43, 42, 41 and 53% in RPBE; 4, 5, 35 and 24% in ωB97M-V.", "Energies are electronic ones, extrapolated to no smearing, with no zero-point, thermal or entropy terms and no spin–orbit coupling. They hold for this slab and coverage, and the slab's size wasn't varied for this case.", "These are differences between minima. No barrier was calculated, nor any decomposition of the ligands, and each gas is the one written molecule, though some would condense or form larger ones."], "values": [{"quantity": "energy to take up the last ligand from its acid", "definition": "[the starting surface] + CH₄ → [the surface with 1 CH₃ on its Zr atom and 1 F fewer] + HF", "eV": {"r²SCAN+rVV10": 2.42, "HSE06-D3(BJ)": 2.26, "rev-vdW-DF2": 2.39, "RPBE": 2.5, "ωB97M-V": 2.36}, "agreement": "The 4 methods with dispersion agree on the sign, and span 0.16 eV, or 7% of r²SCAN+rVV10's value. RPBE, without dispersion, has the same sign as r²SCAN+rVV10."}, {"quantity": "energy for the atom to leave with its ligands", "definition": "[the surface with 1 CH₃ on its Zr atom and 1 F fewer] → [the surface without its Zr atom and 4 F] + ZrF₃(CH₃)", "eV": {"r²SCAN+rVV10": 3.42, "HSE06-D3(BJ)": 3.1, "rev-vdW-DF2": 2.5, "RPBE": 0.47, "ωB97M-V": 3.46}, "agreement": "The 4 methods with dispersion agree on the sign, and span 0.96 eV, or 28% of r²SCAN+rVV10's value. RPBE, without dispersion, has the same sign as r²SCAN+rVV10."}, {"quantity": "energy for the atom to leave as its plain halide", "definition": "[the starting surface] → [the surface without its Zr atom and 4 F] + ZrF₄", "eV": {"r²SCAN+rVV10": 3.45, "HSE06-D3(BJ)": 3.1, "rev-vdW-DF2": 2.56, "RPBE": 0.65, "ωB97M-V": 3.49}, "agreement": "The 4 methods with dispersion agree on the sign, and span 0.93 eV, or 27% of r²SCAN+rVV10's value. RPBE, without dispersion, has the same sign as r²SCAN+rVV10."}, {"quantity": "energy of the whole removal from this site", "definition": "[the starting surface] + CH₄ → [the surface without its Zr atom and 4 F] + ZrF₃(CH₃) + HF", "eV": {"r²SCAN+rVV10": 5.84, "HSE06-D3(BJ)": 5.36, "rev-vdW-DF2": 4.9, "RPBE": 2.97, "ωB97M-V": 5.82}, "agreement": "The 4 methods with dispersion agree on the sign, and span 0.94 eV, or 16% of r²SCAN+rVV10's value. RPBE, without dispersion, has the same sign as r²SCAN+rVV10."}, {"quantity": "energy of the whole removal from the bulk crystal", "definition": "[one Zr atom's share of the bulk crystal] + CH₄ → ZrF₃(CH₃) + HF", "eV": {"r²SCAN+rVV10": 4.98, "HSE06-D3(BJ)": 4.55, "rev-vdW-DF2": 4.22, "RPBE": 2.7, "ωB97M-V": 4.95}, "agreement": "The 4 methods with dispersion agree on the sign, and span 0.76 eV, or 15% of r²SCAN+rVV10's value. RPBE, without dispersion, has the same sign as r²SCAN+rVV10."}, {"quantity": "energy to take up the last ligand from another reagent", "definition": "[the starting surface] + Al(CH₃)₃ → [the surface with 1 CH₃ on its Zr atom and 1 F fewer] + AlF(CH₃)₂", "eV": {"r²SCAN+rVV10": 0.25, "HSE06-D3(BJ)": 0.22, "rev-vdW-DF2": 0.29, "RPBE": 0.44, "ωB97M-V": 0.24}, "agreement": "The 4 methods with dispersion agree on the sign, and span 0.07 eV, or 28% of r²SCAN+rVV10's value. RPBE, without dispersion, has the same sign as r²SCAN+rVV10."}, {"quantity": "energy of the whole removal from this site by that reagent", "definition": "[the starting surface] + Al(CH₃)₃ → [the surface without its Zr atom and 4 F] + ZrF₃(CH₃) + AlF(CH₃)₂", "eV": {"r²SCAN+rVV10": 3.67, "HSE06-D3(BJ)": 3.32, "rev-vdW-DF2": 2.79, "RPBE": 0.91, "ωB97M-V": 3.71}, "agreement": "The 4 methods with dispersion agree on the sign, and span 0.92 eV, or 25% of r²SCAN+rVV10's value. RPBE, without dispersion, has the same sign as r²SCAN+rVV10."}], "notes": ["In the search for the surface with 1 CH₃ on its Zr atom and 1 F fewer, the learned potential met a form 1.03 eV below its own lowest, in which a ligand broke up or bonded to another atom than a metal's, and which DFT didn't calculate. That potential is unreliable where electrons pass to such a metal: it put a hydride on ZrF₄ 2.2 eV lower with its H moved to an F, which in r²SCAN+rVV10 is 2.7 eV higher."], "states": {"about": "All of these are r²SCAN+rVV10's, unless a key names another method. An atom's number is its place in the cell, and a bonded neighbour is any atom within about 1.3 times the sum of the covalent radii. A slab's gap and edges are those of the whole thin slab at its k-points, surface states and underside included, so they aren't the material's own. Where a molecule has no bound empty level, its LUMO is a state of its box. The dipole is the whole cell's, and is positive where its positive end is on top. Numbers differ from state to state. Positions are those of the reacting atom, its ligands and their bonded neighbours, or of the atoms around a vacancy, with the vacuum along +z.", "each": [{"state": "the starting surface", "formula": "Zr₃₂F₁₂₈", "bonded_neighbours_Å": {"Zr25": "F143 1.87, F133 2.02, F110 2.03, F119 2.04, F124 2.05, F116 2.12"}, "bonds_that_tie_it_to_the_surface_Å": {"Zr25": [2.02, 2.03, 2.04, 2.05, 2.12]}, "bader_charges_e": {"Zr25": 2.88}, "gap_eV": {"r²SCAN+rVV10": 5.56, "HSE06-D3(BJ)": 7.06}, "band_edges_from_the_vacuum_eV": {"r²SCAN+rVV10": {"highest_filled": -10.82, "lowest_empty": -5.26}, "HSE06-D3(BJ)": {"highest_filled": -11.98, "lowest_empty": -4.92}}, "dipole_e_Å": 0.01, "positions_Å": "Zr25 15.18 11.83 17.91; F110 17.09 11.22 18.23; F116 15.98 12.85 16.23; F119 13.26 11.81 17.20; F124 15.23 10.32 16.52; F133 14.82 13.74 18.44; F143 14.66 11.03 19.52"}, {"state": "the surface with 1 CH₃ on its Zr atom and 1 F fewer", "formula": "Zr₃₂CH₃F₁₂₇", "other_starts_relaxed_by_dft_lie_higher_by_eV": [0.21, 0.37, 0.69], "bonded_neighbours_Å": {"Zr25": "F119 2.03, F133 2.03, F124 2.06, F110 2.06, F116 2.15, C160 2.17"}, "bonds_that_tie_it_to_the_surface_Å": {"Zr25": [2.03, 2.03, 2.06, 2.06, 2.15]}, "ligands'_bonds_to_metal_atoms_Å": ["CH₃: C160–Zr25 2.17"], "rise_from_its_starting_place_Å": -0.01, "bader_charges_e": {"Zr25": 2.72, "C160": -0.54, "sum over the ligands": -0.44}, "gap_eV": {"r²SCAN+rVV10": 2.81, "HSE06-D3(BJ)": 3.87}, "band_edges_from_the_vacuum_eV": {"r²SCAN+rVV10": {"highest_filled": -7.85, "lowest_empty": -5.03}, "HSE06-D3(BJ)": {"highest_filled": -8.56, "lowest_empty": -4.69}}, "dipole_e_Å": 0.2, "positions_Å": "Zr25 15.17 11.84 17.90; F110 17.08 11.15 18.21; F116 16.23 12.96 16.40; F119 13.24 11.74 17.29; F124 15.23 10.37 16.47; F133 14.71 13.76 18.37; C160 14.84 11.14 19.92; H161 15.55 11.49 20.66; H162 13.82 11.40 20.24; H163 14.92 10.04 19.89"}, {"state": "CH₄", "formula": "CH₄", "bonded_neighbours_Å": {"H1": "C2 1.09"}, "bader_charges_e": {"H1": -0.01, "C2": 0.02}}, {"state": "HF", "formula": "HF", "bonded_neighbours_Å": {"H1": "F2 0.92"}, "bader_charges_e": {"H1": 0.72, "F2": -0.72}}, {"state": "the surface without its Zr atom and 4 F", "formula": "Zr₃₁F₁₂₄", "other_starts_relaxed_by_dft_lie_higher_by_eV": [0.0, 0.06, 0.11, 0.2], "bonded_neighbours_Å": {"F121": "Zr27 1.91", "F129": "Zr24 1.89", "F109": "Zr21 1.89", "Zr24": "F139 1.89, F129 1.89, F114 2.02, F115 2.12, F140 2.15, F120 2.17", "Zr21": "F109 1.89, F137 1.89, F138 2.05, F110 2.08, F112 2.13, F124 2.15", "Zr23": "F144 1.86, F111 2.04, F113 2.07, F116 2.07, F132 2.08, F123 2.09", "Zr26": "F89 2.03, F69 2.04, F120 2.05, F91 2.05, F67 2.09, F131 2.10, F128 2.11", "F116": "Zr23 2.07, Zr7 2.21"}, "gap_eV": {"r²SCAN+rVV10": 5.34, "HSE06-D3(BJ)": 6.87}, "dipole_e_Å": -0.05, "positions_Å": "Zr21 18.72 9.60 18.00; Zr23 11.12 11.19 16.97; Zr24 13.94 15.61 17.89; Zr26 16.74 14.57 15.05; F109 17.22 10.01 19.06; F116 12.07 10.85 15.17; F121 15.20 10.43 16.27; F129 13.27 13.93 18.42"}, {"state": "ZrF₃(CH₃)", "formula": "ZrCH₃F₃", "bonded_neighbours_Å": {"Zr1": "F4 1.90, F3 1.90, F2 1.90, C5 2.21"}, "bader_charges_e": {"Zr1": 2.6, "F2": -0.7, "F3": -0.7, "F4": -0.7, "C5": -0.53}, "homo_lumo_gap_eV": {"r²SCAN+rVV10": 5.3, "HSE06-D3(BJ)": 6.34}, "positions_Å": "Zr1 8.90 8.37 7.95; F2 8.98 9.43 9.53; F3 9.47 6.58 8.26; F4 9.82 9.17 6.50; C5 6.78 8.26 7.36; H6 6.17 7.81 8.16; H7 6.38 9.25 7.15; H8 6.65 7.65 6.46"}, {"state": "ZrF₄", "formula": "ZrF₄", "bonded_neighbours_Å": {"Zr1": "F5 1.90, F3 1.90, F2 1.90, F4 1.90"}, "bader_charges_e": {"Zr1": 2.75, "F5": -0.69}}, {"state": "Al(CH₃)₃", "formula": "AlC₃H₉", "bonded_neighbours_Å": {"Al1": "C2 1.95, C10 1.95, C6 1.95"}, "bader_charges_e": {"Al1": 2.35, "C10": -0.75}}, {"state": "AlF(CH₃)₂", "formula": "AlC₂H₆F", "bonded_neighbours_Å": {"Al1": "F2 1.66, C3 1.94, C7 1.94"}, "bader_charges_e": {"Al1": 2.41, "F2": -0.89, "C7": -0.77}}]}, "run_times": ["r²SCAN+rVV10 relaxation in our DFT code, with the learned potential PET-MAD choosing the steps, 15 runs (155 to 163 atoms): 52 to 160 s each on 16 vCPUs (AMD EPYC).", "r²SCAN+rVV10 single point in our DFT code, with a search for lower electronic states, 15 runs (155 to 163 atoms): 105 to 225 s each on 16 vCPUs (AMD EPYC).", "search for low forms with the learned potential PET-MAD and D3(BJ), 3 runs (155 to 163 atoms): 2,360 to 3,396 s each on 16 vCPUs (AMD EPYC, Intel Xeon).", "search for low forms with the learned potential PET-MAD and D3(BJ), 3 runs (155 to 160 atoms): 2,904 to 3,748 s each on 32 vCPUs (AMD EPYC).", "rev-vdW-DF2 single point in our DFT code, with a search for lower electronic states, 4 runs (155 to 163 atoms): 51 to 88 s each on 16 vCPUs (AMD EPYC).", "RPBE single point in our DFT code, with a search for lower electronic states, 4 runs (155 to 163 atoms): 42 to 95 s each on 16 vCPUs (AMD EPYC).", "HSE06-D3(BJ) single point in our DFT code, with a search for lower electronic states, 3 runs (155 to 163 atoms): 21 to 26 s each on one H200.", "ωB97M-V single point in our DFT code, with a search for lower electronic states, 2 runs (160 to 163 atoms): 59 to 64 s each on one H200.", "search for a molecule's low forms with the learned potential OrbMol-v2, 6 runs (2 to 13 atoms): 12 to 18 s each on 8 vCPUs (AMD EPYC, Intel Xeon).", "r²SCAN+rVV10 relaxation of a molecule in our DFT code, with the learned potential OrbMol-v2 choosing the steps, 6 runs (2 to 13 atoms): 12 to 30 s each on 16 vCPUs (AMD EPYC).", "r²SCAN+rVV10 single point of a molecule in our DFT code, with a search for lower electronic states, 6 runs (2 to 13 atoms): 32 to 79 s each on 8 vCPUs (AMD EPYC).", "rev-vdW-DF2 single point of a molecule in our DFT code, with a search for lower electronic states, 6 runs (2 to 13 atoms): 18 to 47 s each on 8 vCPUs (AMD EPYC).", "RPBE single point of a molecule in our DFT code, with a search for lower electronic states, 6 runs (2 to 13 atoms): 9 to 28 s each on 8 vCPUs (AMD EPYC).", "HSE06-D3(BJ) single point of a molecule in our DFT code, with a search for lower electronic states, 4 runs (2 to 13 atoms): 19 to 41 s each on 8 vCPUs (AMD EPYC).", "ωB97M-V single point of a molecule in our DFT code, with a search for lower electronic states, 2 runs (2 to 5 atoms): 66 to 72 s each on 8 vCPUs (AMD EPYC).", "HSE06-D3(BJ) single point in our DFT code, with a search for lower electronic states (155 atoms): 22 s on one H100.", "ωB97M-V single point in our DFT code, with a search for lower electronic states, 2 runs (155 atoms): 62 to 63 s each on one H100.", "HSE06-D3(BJ) single point of a molecule in our DFT code, with a search for lower electronic states, 2 runs (5 to 8 atoms): 11 to 12 s each on one H200.", "ωB97M-V single point of a molecule in our DFT code, with a search for lower electronic states (8 atoms): 16 s on one H100.", "ωB97M-V single point of a molecule in our DFT code, with a search for lower electronic states, 3 runs (5 to 13 atoms): 14 to 19 s each on one H200.", "a run of our DFT code that needed more memory, 2 runs (10 to 13 atoms): 31 to 49 s each on 8 vCPUs (AMD EPYC).", "r²SCAN+rVV10 single point of the bulk crystal in our DFT code, with a search for lower electronic states (30 atoms): 18 s on 16 vCPUs (AMD EPYC).", "rev-vdW-DF2 single point of the bulk crystal in our DFT code, with a search for lower electronic states (30 atoms): 11 s on 16 vCPUs (AMD EPYC).", "RPBE single point of the bulk crystal in our DFT code, with a search for lower electronic states (30 atoms): 10 s on 16 vCPUs (AMD EPYC).", "HSE06-D3(BJ) single point of the bulk crystal in our DFT code, with a search for lower electronic states (30 atoms): 23 s on one H200.", "ωB97M-V single point of the bulk crystal in our DFT code, with a search for lower electronic states (30 atoms): 36 s on one H200."]}